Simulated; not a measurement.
{"formula": "Sr6Ag3N", "space_group": "P2_1/c", "property": "Bader charges", "method": {"name": "r²SCAN, with Bader's analysis of the density", "program": "our DFT code", "known_error": "In our tests on over 100 crystals, our DFT code's and VASP's mean charges of an element differed by 0.01 e in the median, and by about 0.3 e at most, in perchlorates, where our DFT code's match a calculation with all the electrons."}, "notes": ["Sites are numbered by element in the order of the structure's list, and are given only where an element's atoms differ by 0.05 e or more.", "A Bader charge is not an oxidation state: in a salt it's usually smaller, and in an alloy it also counts how the atoms share the space.", "Our own script averages the atoms' charges, and gives any maximum of the density on a bond between two like atoms of a non-metal or metalloid to those atoms.", "Electrons between the atoms, as in an electride, count as an atom's unless the density has a maximum there."], "values": {"mean_charges_e": {"Sr": 1.24, "Ag": -1.79, "N": -2.08}, "charges_of_unlike_sites_e": {"Ag1": -1.61, "Ag2": -1.89}, "mean_basin_volumes_Å3": {"Sr": 24.5, "Ag": 52.9, "N": 23.6}}, "structure": {"cell": {"a": 7.442, "b": 8.181, "c": 12.878, "beta": 122.85}, "sites": [["Sr", "4e", 0.1533, 0.1641, 0.4463], ["Sr", "4e", 0.2887, 0.7139, 0.441], ["Sr", "4e", 0.3976, 0.0333, 0.2731], ["Ag", "2a", 0, 0, 0], ["Ag", "4e", 0.2021, 0.0981, 0.7452], ["N", "2d", 0.5, 0, 0.5]], "relaxed_in": "r²SCAN", "starting_structure": "a calculated one from the Alexandria database"}, "ground_state": {"method": "r²SCAN", "program": "our DFT code", "energy_above_hull_meV_per_atom": 67, "magnetic_order": "none"}, "run_times": {"this_property": ["Our DFT code, r²SCAN single point with Bader charges (20 atoms, 140 k-points): 21 s on 16 vCPUs (AMD EPYC)."]}}